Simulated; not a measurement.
{"formula": "La(HSO4)3", "space_group": "P6_3", "property": "electric field gradients and quadrupole couplings", "method": {"name": "r²SCAN", "program": "dft", "known_error": "In our tests on 74 crystals, 83 quadrupole couplings of various elements lay typically 10% from the measured ones, and within 25% four times in five, though small ones can be far off."}, "notes": ["The gradients are for atoms at rest. Vzz is the tensor's principal value of largest size. A coupling is the size of eQVzz/h, for the isotope's tabulated quadrupole moment Q (Stone, IAEA, INDC(NDS)-0833, 2021). A site's number counts its element's sites in the structure's order.", "Our tests had no ²H. Where water or a CH₃, NH₃ or NH₄ group turns, a measured coupling is an average, and can be far smaller.", "The remaining notes are on the crystal's structure and ground state.", "The gap in r²SCAN is typically 20 to 30% too narrow, by our tests."], "caution": "Some of these results are doubtful; see the notes after them.", "structure": {"cell": {"a": 9.468, "c": 5.931}, "sites": [["La", "2b", "1/3", "2/3", 0.0015], ["H", "6c", 0.0803, 0.2447, 0.1306], ["S", "6c", 0.0946, 0.7002, 0.5061], ["O", "6c", 0.0081, 0.8049, 0.5192], ["O", "6c", 0.0294, 0.4708, 0.0039], ["O", "6c", 0.1861, 0.757, 0.2945], ["O", "6c", 0.2026, 0.7447, 0.6998]], "relaxed_in": "r²SCAN", "starting_structure": "a calculated one from the Materials Project"}, "values": {"sites": {"La": {"Vzz_1e21_V_per_m2": 0.78, "asymmetry": 0.0, "Vzz_axis": "along c", "isotope": "139La", "quadrupole_coupling_size_MHz": 3.87, "highest_NQR_line_MHz": 0.828}, "H": {"Vzz_1e21_V_per_m2": 3.53, "asymmetry": 0.13, "isotope": "2H", "quadrupole_coupling_size_MHz": 0.244, "highest_NQR_line_MHz": 0.191}, "S": {"Vzz_1e21_V_per_m2": 4.69, "asymmetry": 0.16, "isotope": "33S", "quadrupole_coupling_size_MHz": 7.87, "highest_NQR_line_MHz": 3.95}, "O1": {"Vzz_1e21_V_per_m2": -15.5, "asymmetry": 0.98, "isotope": "17O", "quadrupole_coupling_size_MHz": 9.57, "highest_NQR_line_MHz": 2.54}, "O2": {"Vzz_1e21_V_per_m2": 13.5, "asymmetry": 0.23, "isotope": "17O", "quadrupole_coupling_size_MHz": 8.33, "highest_NQR_line_MHz": 2.47}, "O3": {"Vzz_1e21_V_per_m2": 13.6, "asymmetry": 0.31, "isotope": "17O", "quadrupole_coupling_size_MHz": 8.39, "highest_NQR_line_MHz": 2.47}, "O4": {"Vzz_1e21_V_per_m2": 13.5, "asymmetry": 0.15, "isotope": "17O", "quadrupole_coupling_size_MHz": 8.36, "highest_NQR_line_MHz": 2.5}}}, "ground_state": {"method": "r²SCAN", "program": "dft", "energy_above_hull_meV_per_atom": 0, "magnetic_order": "none"}, "notes_on_the_results": {"notes": ["Where the asymmetry is near 1, Vzz's sign and axis say little."]}, "run_times": {"this_property": ["r²SCAN single point with electric field gradients (38 atoms, 112 k-points): 16 s on 16 vCPUs (Intel Xeon)."]}}